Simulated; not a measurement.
{"formula": "Fe2CrGa", "space_group": "Fm-3m", "property": "altermagnetism and spin splitting", "method": {"name": "r²SCAN", "program": "dft", "known_error": "Its classing of a given order agreed with a second analysis for all 137 antiferromagnets in our tests, so it is as sure as the calculated order and structure."}, "notes": ["The remaining notes are on the crystal's structure and ground state.", "r²SCAN puts the magnetic metals Cr, Fe and Co too low in energy beside many of their compounds, so one that has been made can seem unstable, most of all where that element is among its competing phases.", "r²SCAN can give a metal moments that are too large, or that the real one lacks, and can choose the wrong order."], "caution": "The crystal's structure or ground state is in some doubt; see the notes after the results.", "structure": {"cell": {"a": 5.802}, "sites": [["Fe", "8c", 0.25, 0.25, 0.25], ["Cr", "4a", 0, 0, 0], ["Ga", "4b", 0.5, 0.5, 0.5]], "relaxed_in": "r²SCAN", "starting_structure": "a calculated one from the Alexandria database"}, "values": {"is_altermagnet": false, "largest_spin_moment_within_a_sphere_μB": 2.53}, "ground_state": {"method": "r²SCAN", "program": "dft", "energy_above_hull_meV_per_atom": 189, "magnetic_order": "antiferromagnetic"}, "notes_on_the_results": {"notes": ["In the calculated order, spins are opposed in half of the Cr–Fe pairs at 2.51 Å and in 1/3 of the Fe–Fe pairs at 2.90 Å. The real crystal's pattern can be another.", "It isn't an altermagnet, since a translation takes one spin's atoms to the other's, which makes the two spins' bands the same at every k-point. None of the orders that were searched is one.", "The remaining notes are on the crystal's structure and ground state.", "In its magnetic order, a distortion strains the crystal by up to 2.3% and shifts atoms by up to 0.07 Å, which is averaged out in the structure that is given."]}}